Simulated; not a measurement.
{"formula": "NaB13C2", "space_group": "Imma", "property": "electric field gradients and quadrupole couplings", "method": {"name": "r²SCAN", "program": "dft", "known_error": "In our tests on 74 crystals, 83 quadrupole couplings of various elements lay typically 10% from the measured ones, and within 25% four times in five, though small ones can be far off."}, "notes": ["The gradients are for atoms at rest. Vzz is the tensor's principal value of largest size. A coupling is the size of eQVzz/h, for the isotope's tabulated quadrupole moment Q (Stone, IAEA, INDC(NDS)-0833, 2021). A site's number counts its element's sites in the structure's order.", "The remaining notes are on the crystal's structure and ground state.", "The gap in r²SCAN is typically 20 to 30% too narrow, by our tests."], "values": {"sites": {"Na": {"Vzz_1e21_V_per_m2": -0.77, "asymmetry": 0.44, "isotope": "23Na", "quadrupole_coupling_size_MHz": 1.95, "highest_NQR_line_MHz": 1.01}, "B1": {"Vzz_1e21_V_per_m2": -5.72, "asymmetry": 0.1, "Vzz_axis": "along b (towards a neighbouring C)", "isotope": "11B", "quadrupole_coupling_size_MHz": 5.61, "highest_NQR_line_MHz": 2.81}, "B2": {"Vzz_1e21_V_per_m2": 0.52, "asymmetry": 0.54, "Vzz_axis": "at 66° to its shortest bond (to C)", "isotope": "11B", "quadrupole_coupling_size_MHz": 0.51, "highest_NQR_line_MHz": 0.267}, "B3": {"Vzz_1e21_V_per_m2": -0.87, "asymmetry": 0.16, "Vzz_axis": "along b (towards a neighbouring B)", "isotope": "11B", "quadrupole_coupling_size_MHz": 0.853, "highest_NQR_line_MHz": 0.428}, "B4": {"Vzz_1e21_V_per_m2": -0.82, "asymmetry": 0.54, "Vzz_axis": "towards a neighbouring B", "isotope": "11B", "quadrupole_coupling_size_MHz": 0.8, "highest_NQR_line_MHz": 0.419}, "B5": {"Vzz_1e21_V_per_m2": 0.54, "asymmetry": 0.28, "Vzz_axis": "at 81° to its shortest bond (to C)", "isotope": "11B", "quadrupole_coupling_size_MHz": 0.532, "highest_NQR_line_MHz": 0.27}, "C": {"Vzz_1e21_V_per_m2": -1.68, "asymmetry": 0.24}}}, "structure": {"cell": {"a": 5.66, "b": 10.917, "c": 8.07}, "sites": [["Na", "4e", 0, 0.25, 0.1592], ["B", "4e", 0, 0.25, 0.8551], ["B", "8h", 0, 0.0744, 0.6756], ["B", "8h", 0, 0.1661, 0.4855], ["B", "16j", 0.1608, 0.0664, 0.3407], ["B", "16j", 0.2465, 0.0717, 0.9487], ["C", "8h", 0, 0.1205, 0.8686]], "relaxed_in": "r²SCAN", "starting_structure": "a guess, made by putting other elements into another crystal's structure, and relaxing or resizing it with learned potentials"}, "ground_state": {"method": "r²SCAN", "program": "dft", "energy_above_hull_meV_per_atom": 0, "magnetic_order": "none"}, "notes_on_the_results": {"notes": ["By Löwdin's projections, B1's p orbital along the axis of Vzz holds 0.92 electrons, and the two across it 0.43 each on average; B3's p orbital along the axis of Vzz holds 0.91 electrons, and the two across it 0.74 each on average; B4's p orbital along the axis of Vzz holds 0.91 electrons, and the two across it 0.76 each on average. These counts move charge from anions to cations, so they compare only between sites with like neighbours, and to about 0.03 electron. In our tests such counts followed large changes of a gradient, but not always those of about 10%."]}, "run_times": {"this_property": ["r²SCAN single point with electric field gradients (32 atoms, 192 k-points): 4 s on 16 vCPUs (AMD EPYC).", "r²SCAN single point (32 atoms, 192 k-points): 6 s on 16 vCPUs (AMD EPYC).", "Together these used 2.7 vCPU-minutes."]}}